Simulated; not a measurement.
{"formula": "LaScPd", "space_group": "P4/nmm", "property": "relaxed structure and formation energy", "method": {"name": "r²SCAN", "program": "dft", "known_error": "On alloys and other crystals with few anions or none in our tests, it missed measured formation enthalpies by 0.05 eV per atom and volumes by 1.5% on average. Its competing phases and elements may have used any of our builds. Put on one zero, their energies agreed within 0.13 meV per atom in nine of ten, but about one magnetic run in fifty ended in another state."}, "notes": ["A learned potential took the relaxation's first steps, and DFT finished it. No distortion of lower symmetry was looked for, except any that an order of spins or orbitals brings, so the crystal may be unstable against one.", "The hull is built from a list of measured and predicted phases of these elements, in the same method. Most of those were relaxed by a learned potential and then loosely by DFT, which in a few left the potential's cell as it was.", "In our tests the cohesive energies of 22 transition metals missed by 0.4 eV per atom on average, and a compound carries its elements' errors in proportion.", "The states at the Fermi level are averaged over about 0.1 eV.", "The formation energy is relative to double hcp La, hcp Sc (ferromagnetic in r²SCAN, unlike the real metal; the moments lower that metal by about 40 meV per Sc atom) and fcc Pd (ferromagnetic in r²SCAN, unlike the real metal; the moments lower that metal by about 10 meV per Pd atom).", "Our list of phases has no other structure of this formula, so none was compared."], "structure": {"origin_choice": 2, "cell": {"a": 4.717, "c": 6.801}, "sites": [["La", "2c", 0.25, 0.25, 0.383], ["Sc", "2a", 0.75, 0.25, 0], ["Pd", "2c", 0.25, 0.25, 0.7969]], "relaxed_in": "r²SCAN", "before_relaxation": {"source": "a calculated one from the Alexandria database", "space_group": "P4/nmm", "origin_choice": 2, "cell": {"a": 4.692, "c": 6.907}, "sites": [["La", "2c", 0.25, 0.25, 0.3803], ["Sc", "2a", 0.75, 0.25, 0], ["Pd", "2c", 0.25, 0.25, 0.7925]]}}, "values": {"formation_energy_eV_per_atom": -0.618, "energy_above_hull_meV_per_atom": 6, "cohesive_energy_eV_per_atom": 4.64, "band_gap_eV": 0.0, "states_at_fermi_level_per_eV_per_atom": 1.09, "unenhanced_sommerfeld_coefficient_mJ_per_K2_per_mol_of_atoms": 2.56, "density_g_per_cm3": 6.37, "volume_Å3_per_atom": 25.22, "magnetic_order": "none", "dimensions_of_bonding": 3, "is_polar": false, "nearest_neighbours_Å": {"Sc–Pd": 2.73, "La–Pd": 2.81}, "neighbours": {"La": "5 Pd (1 at 2.81 and 4 at 3.55 Å), 4 Sc at 3.51 Å and 4 La at 3.70 Å", "Sc": "4 Pd at 2.73 Å, 4 Sc at 3.34 Å and 4 La at 3.51 Å [distorted cuboctahedron]", "Pd": "4 Sc at 2.73 Å and 5 La (1 at 2.81 and 4 at 3.55 Å)"}, "lowest_mixture_of_other_formulas": [{"formula": "La7Pd3", "space_group": "P6_3mc", "share_of_atoms": 0.476, "formation_energy_eV_per_atom": -0.534, "structure_is_from": "the Materials Project"}, {"formula": "Sc2Pd", "space_group": "Fd-3m", "share_of_atoms": 0.429, "formation_energy_eV_per_atom": -0.662, "structure_is_from": "the Materials Project"}, {"formula": "ScPd", "space_group": "Pm-3m", "share_of_atoms": 0.095, "formation_energy_eV_per_atom": -0.908, "structure_is_from": "the Materials Project"}], "energy_above_that_mixture_meV_per_atom": 6}, "notes_on_the_results": {"notes": ["The relaxed crystal is itself among the listed phases, one from Alexandria.", "No lower state came from starting with parallel or opposed spins."]}, "run_times": {"relaxation_and_ground_state": ["The learned potential PET-MAD, first guess at the structure, which DFT may not use (6 atoms): 15 s on 4 vCPUs (AMD EPYC).", "r²SCAN single point, 18 runs: from 6 s (6 atoms, 64 k-points, spin-polarised) to 39 s (12 atoms, 108 k-points, spin-polarised, light settings) on 4 vCPUs, summing to 4.6 min.", "r²SCAN relaxation (6 atoms, 256 k-points, 6 steps): 27 s on 4 vCPUs (Intel Xeon Platinum 8488C).", "r²SCAN single point with band energies (6 atoms, 294 k-points, bands at 157 k-points): 10 s on 4 vCPUs (AMD EPYC 9R45).", "Together these used 22 vCPU-minutes."]}}